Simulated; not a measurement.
{"formula": "RbVBr3", "space_group": "P6_3cm", "property": "spontaneous polarisation and its reversal", "method": {"name": "r²SCAN+U+rVV10 (U = 1 eV on V), by the Berry phase along a path from a relaxed non-polar structure, at 0 K", "program": "The DFT code, with our own scripts for that structure, the path, the branch and the barrier", "known_error": "In our tests on 22 ferroelectric phases, the polarisation at 0 K was typically 28% from the one measured at finite temperature and usually too high, by half or more in all five with barriers under 5 meV per atom. At worst it was 6.6 times the measured one in SrBi₂Ta₂O₉ and 3.5 times in Sn₂P₂S₆, or 1.9 and 2.3 times other published values, which we took up only after seeing those misses. No measurement tests the barrier or the field."}, "notes": ["The reference was relaxed with its symmetry held, and is given with its own axes, origin and order of sites.", "Of six far references that were found, DFT was given only the two that a learned potential, PET-OMat, chose after relaxing each itself. No value here is the potential's.", "References were sought only in the crystal's primitive cell. An antipolar order that needs a larger cell wasn't tried, and could lie far lower, even below the crystal.", "The remaining notes are on the crystal's structure and ground state.", "In our tests on five chlorides and bromides, the gap in r²SCAN with a U was up to 1.5 eV too narrow.", "r²SCAN+U+rVV10 can choose the wrong magnetic order, or give one to a crystal that really has none."], "caution": "Some of these results are doubtful; see the notes after them.", "values": {"spontaneous_polarisation_μC_per_cm2": 0, "switching_barrier_upper_bound_meV_per_atom": 0.0, "polar_well_depth_upper_bound_meV_per_atom": 0.0, "ideal_switching_field_upper_bound_MV_per_cm": null, "reference_band_gap_eV": 3.16, "reference_energy_above_the_crystal_meV_per_atom": 0.0, "reference_structure": {"space_group": "P-3c1", "cell": {"a": 12.777, "c": 6.283}, "sites": [["Rb", "6f", 0.3325, 0, 0.25], ["V", "2b", 0, 0, 0], ["V", "4d", "1/3", "2/3", 0.0377], ["Br", "6f", 0.8343, 0, 0.25], ["Br", "12g", 0.1675, 0.5012, 0.7881]]}}, "structure": {"cell": {"a": 12.774, "c": 6.287}, "sites": [["Rb", "6c", 0.3342, 0, 0], ["V", "2a", 0, 0, 0.2056], ["V", "4b", "1/3", "2/3", 0.2742], ["Br", "6c", 0.1656, 0, 0.455], ["Br", "12d", 0.1679, 0.5008, 0.5245]], "relaxed_in": "r²SCAN+U+rVV10 (U = 1 eV on V)", "starting_structure": "a measured one from the Crystallography Open Database"}, "ground_state": {"method": "r²SCAN+U+rVV10", "program": "dft", "energy_above_hull_meV_per_atom": 0, "magnetic_order": "antiferromagnetic"}, "notes_on_the_results": {"notes": ["The polarisation is under 0.3 μC/cm², which the calculation doesn't resolve, and is given as 0. The polarisation is the change from the reference, a non-polar structure halfway to the reversed crystal, on the one branch that the Berry phase follows over 6 points of a path from there to the crystal, which are interpolated and not relaxed. It is the charge that this route carries, and one that moves other atoms, or turns whole molecules, can give another size or the opposite sign.", "The energy hardly changes along the path, so the calculation can't tell whether the crystal is polar at all.", "No switching field is given, since the polarisation is under 1 μC/cm².", "The path has a gap at every point that was calculated.", "Another reference, in space group P6_3/mmc, lies 0.1 meV per atom above the crystal. Its unrelaxed path's barrier is 0.1 meV per atom. It gives the same polarisation.", "The search went on to far references, which take a large shear, or a shift of over 1.2 Å for some atom or 0.56 Å as a root mean square. Their paths' values are printed only for comparison, since a real crystal may well not switch by so long a route.", "A far one, in space group P-3c1, lies 122 meV per atom above the crystal. Its unrelaxed path's barrier is 122 meV per atom, and it carries 11.5 μC/cm².", "A far one, in space group P-3c1, lies 0.2 meV per atom above the crystal. It gives no polarisation, since the moments change on the way to it."]}, "run_times": {"this_property": ["r²SCAN+U+rVV10 relaxation, 5 runs (30 atoms, spin-polarised): from 24 s (16 k-points, 4 steps) to 1.9 min (16 k-points, 13 steps) on 16 vCPUs, summing to 4.2 min.", "r²SCAN+U+rVV10 single point, 3 runs (30 atoms, 45 k-points, spin-polarised): 25 to 82 s each on 16 vCPUs, summing to 2.7 min.", "r²SCAN+U+rVV10 single point with band energies, 9 runs (30 atoms, spin-polarised): from 40 s (54 k-points, bands at 30 k-points) to 3.0 min (54 k-points, bands at 39 k-points) on 16 vCPUs, summing to 12 min.", "r²SCAN+U+rVV10 single point with Berry-phase polarisation, 31 runs (30 atoms, 16 k-points, spin-polarised): 12 to 47 s each on 16 vCPUs, summing to 10 min.", "The learned potential PET-OMat, screening of polarisation-switching paths (30 atoms, 6 paths): 32 s on 4 vCPUs (Intel Xeon).", "Together these used 7.8 vCPU-hours."]}}